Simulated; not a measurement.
{"formula": "SbNS", "space_group": "P2_1/c", "property": "phonon spectrum", "method": {"name": "harmonic phonons by finite displacements in r²SCAN+rVV10", "program": "Our DFT code for the forces and phonopy 4.13 for the interpolation, with our own scripts for the force constants and sums", "known_error": "In our tests of r²SCAN, 11 of 136 crystals with a measured structure had an imaginary mode, and in 7 crystals whose lowest mode was at 20i to 73i cm⁻¹, VASP's lay within 9 cm⁻¹ of it."}, "notes": ["The force constants are from frozen waves at 8 distinct wavevectors, on a superlattice that is at least 10 Å across.", "The LO–TO splitting is from Born charges and ε∞ found by perturbation theory in our DFT code with r²SCAN.", "The zone's boundary is listed only where a wave doubles the cell.", "The dispersion's lines are in the reciprocal axes of the conventional cell, and run from Γ up to the wave that doubles the primitive cell. A point with * is interpolated, which is least sure for the lowest branches, and can make a real mode imaginary. At ζ = 0 the longitudinal modes have their shift for that direction. A mode with * that lies below the lowest calculated one may be the interpolation's own error.", "A negative frequency is an imaginary one.", "Wavevectors q are in the reciprocal axes of the conventional cell.", "The values leave out spin–orbit coupling.", "The remaining notes are on the crystal's structure and ground state.", "The gap in r²SCAN+rVV10 is typically 20 to 30% too narrow, by our tests."], "caution": "Some of these results are doubtful; see the notes after them.", "structure": {"cell": {"a": 8.523, "b": 5.009, "c": 8.61, "beta": 97.03}, "sites": [["Sb", "4e", 0.0964, 0.1656, 0.4107], ["N", "4e", 0.4971, 0.1062, 0.0142], ["S", "4e", 0.1563, 0.6841, 0.7217]], "relaxed_in": "r²SCAN+rVV10", "starting_structure": "a calculated one from the Alexandria database"}, "values": {"has_imaginary_modes": true, "most_imaginary_frequency_cm-1": -19, "most_imaginary_at": "q = (1/2, 1/2, 1/2)", "highest_frequency_cm-1": 2397, "optical_frequencies_at_gamma_cm-1": [15, 24, 26, 33, 35, 36, 44, 45, 65, 68, 73, 75, 87, 89, 99, 110, 110, 128, 130, 140, 142, 171, 172, 266, 276, 285, 302, 319, 321, 348, 348, 2396, 2397], "frequencies_at_zone_boundary_cm-1": {"q = (1/2, 1/2, 1/2)": [-19, -19, 23, 23, 36, 36, 37, 37, 41, 41, 61, 61, 70, 70, 82, 82, 88, 88, 110, 110, 132, 132, 136, 136, 175, 175, 281, 281, 292, 292, 334, 334, 339, 339, 2396, 2396], "q = (1/2, 0, 0)": [4, 6, 9, 22, 23, 25, 31, 36, 36, 43, 45, 64, 67, 74, 74, 87, 89, 101, 108, 109, 128, 130, 140, 142, 171, 172, 266, 276, 286, 302, 319, 321, 347, 350, 2396, 2397], "q = (1/2, 0, 1/2)": [12, 12, 24, 24, 32, 32, 36, 36, 43, 43, 55, 55, 64, 64, 82, 82, 88, 88, 108, 108, 130, 130, 146, 146, 172, 172, 269, 269, 298, 298, 320, 320, 353, 353, 2396, 2396], "q = (0, 1/2, 0)": [14, 14, 30, 30, 35, 35, 40, 40, 42, 42, 56, 56, 68, 68, 82, 82, 89, 89, 112, 112, 128, 128, 139, 139, 176, 176, 277, 277, 296, 296, 334, 334, 339, 339, 2396, 2396], "q = (0, 1/2, 1/2)": [14, 14, 21, 21, 37, 37, 37, 37, 40, 40, 58, 58, 70, 70, 80, 80, 90, 90, 110, 110, 133, 133, 136, 136, 175, 175, 281, 281, 292, 292, 334, 334, 339, 339, 2396, 2396], "q = (1/2, 1/2, 0)": [14, 14, 21, 21, 37, 37, 40, 40, 42, 42, 57, 57, 69, 69, 82, 82, 89, 89, 112, 112, 128, 128, 139, 139, 176, 176, 277, 277, 296, 296, 334, 334, 339, 339, 2396, 2396], "q = (0, 0, 1/2)": [15, 15, 22, 22, 26, 26, 37, 37, 43, 43, 56, 56, 65, 65, 80, 80, 88, 88, 110, 110, 130, 130, 147, 147, 172, 172, 269, 269, 298, 298, 320, 320, 354, 354, 2396, 2396]}, "dispersion_cm-1": {"(ζ, 0, 0)": {"ζ = 0": [0, 0, 0, 15, 24, 26, 33, 35, 36, 44, 45, 65, 67, 73, 75, 87, 89, 99, 110, 110, 128, 130, 140, 142, 171, 172, 266, 276, 286, 302, 319, 321, 348, 350, 2396, 2397], "ζ = 1/4*": [2, 4, 13, 16, 24, 25, 32, 35, 36, 42, 46, 64, 67, 73, 74, 87, 89, 100, 109, 109, 128, 130, 140, 142, 171, 172, 266, 276, 286, 302, 319, 321, 348, 350, 2396, 2397], "ζ = 1/2": [4, 6, 9, 22, 23, 25, 31, 36, 36, 43, 45, 64, 67, 74, 74, 87, 89, 101, 108, 109, 128, 130, 140, 142, 171, 172, 266, 276, 286, 302, 319, 321, 347, 350, 2396, 2397]}, "(0, ζ, 0)": {"ζ = 0": [0, 0, 0, 15, 24, 26, 33, 35, 36, 45, 46, 65, 73, 75, 86, 89, 89, 99, 110, 110, 130, 130, 140, 142, 171, 172, 276, 285, 286, 302, 321, 327, 348, 348, 2396, 2397], "ζ = 1/4*": [-16, 8, 21, 22, 32, 32, 35, 37, 38, 40, 55, 61, 67, 72, 81, 88, 89, 96, 111, 111, 128, 134, 136, 142, 174, 175, 272, 286, 292, 298, 325, 332, 343, 346, 2396, 2397], "ζ = 1/3*": [-20, 16, 22, 23, 34, 35, 39, 40, 43, 44, 56, 58, 64, 72, 78, 88, 89, 93, 111, 111, 128, 132, 137, 141, 174, 176, 272, 284, 294, 297, 327, 334, 340, 344, 2396, 2397], "ζ = 1/2": [14, 14, 30, 30, 35, 35, 40, 40, 42, 42, 56, 56, 68, 68, 82, 82, 89, 89, 112, 112, 128, 128, 139, 139, 176, 176, 277, 277, 296, 296, 334, 334, 339, 339, 2396, 2396]}, "(0, 0, ζ)": {"ζ = 0": [0, 0, 0, 15, 24, 26, 33, 35, 36, 44, 45, 65, 67, 73, 75, 87, 89, 99, 110, 110, 128, 130, 142, 151, 171, 172, 266, 276, 291, 302, 319, 321, 348, 359, 2396, 2397], "ζ = 1/4*": [6, 17, 20, 24, 25, 28, 33, 33, 35, 40, 51, 62, 66, 69, 76, 87, 88, 93, 109, 110, 129, 130, 144, 150, 172, 172, 267, 273, 294, 301, 319, 321, 350, 358, 2396, 2397], "ζ = 1/2": [15, 15, 22, 22, 26, 26, 37, 37, 43, 43, 56, 56, 65, 65, 80, 80, 88, 88, 110, 110, 130, 130, 147, 147, 172, 172, 269, 269, 298, 298, 320, 320, 354, 354, 2396, 2396]}}, "density_of_states": {"bin_width_cm-1": 200, "percent_of_modes": [71, 22, 0, 0, 0, 0, 0, 0, 0, 0, 0, 6], "percent_imaginary": 1.4}, "mean_frequency_cm-1": null, "zero_point_energy_meV_per_atom": null, "vibrational_entropy_J_per_K_mol_atoms": null, "isochoric_heat_capacity_J_per_K_mol_atoms": null}, "ground_state": {"method": "r²SCAN+rVV10", "program": "our DFT code", "energy_above_hull_meV_per_atom": 90, "magnetic_order": "none"}, "notes_on_the_results": {"notes": ["There are imaginary modes at 1 of the 8 wavevectors that were calculated. The lowest calculated mode is 19i cm⁻¹ at q = (1/2, 1/2, 1/2). It has 55% of its kinetic energy on Sb, 24% on N and 22% on S. N moves furthest. So the crystal would probably distort at 0 K, unless zero-point motion prevents it. Heat can make such a structure stable, which harmonic phonons can't show.", "The optical frequencies at Γ are without the shift of the longitudinal modes, which takes none above the highest.", "The sums over the modes don't count as values, since they need every mode to be real. With every imaginary mode, which is 1.4% of all, taken as a real one of the same size, the sums over the zone give a mean frequency of 258 cm⁻¹, a zero-point energy of 47.9 meV per atom, and at 298 K an entropy of 44.4 and a heat capacity of 22.3 J/(K·mol of atoms). The lowest gap in the spectrum runs from 101 to 108 cm⁻¹."]}, "run_times": {"this_property": ["Our DFT code, r²SCAN+rVV10 single point (12 atoms, 64 k-points): 33 s on 4 vCPUs (Intel Xeon).", "Our DFT code, r²SCAN+rVV10 single point, 81 runs: from 7 s (12 atoms, 64 k-points) to 39 s (24 atoms, 32 k-points) on 16 vCPUs (Intel Xeon), summing to 30 min.", "Our DFT code, r²SCAN DFPT permittivity and Born charges with their ground state (12 atoms, 48 k-points, further k-points of its own for the field's response): 53 s on 16 vCPUs (Intel Xeon).", "phonopy, phonon spectrum and thermal properties from given force constants (12 atoms): 6 s on 4 vCPUs (Intel Xeon).", "phonopy, phonon density of states from given force constants (12 atoms): 2 s on 4 vCPUs (Intel Xeon).", "phonopy, phonon dispersion from given force constants (12 atoms): 2 s on 4 vCPUs (Intel Xeon).", "Together these used 8.3 vCPU-hours."]}}